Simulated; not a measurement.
{"formula": "ReBr4", "space_group": "C2/m", "property": "band gap", "method": {"name": "HSE06, without phonons or spin–orbit coupling", "program": "dft", "known_error": "In our one test on a magnet of a 4d or 5d metal HSE06's gap was about 2 eV wider than the measured one, and in 44 magnetic insulators of 3d metals it missed by 0.7 eV on average."}, "notes": ["HSE06's band edges were sought on its k-mesh, at points where the ground state's bands lie at or near their edges, and where its own levels pointed to a narrower gap. So a place that symmetry doesn't fix is usually taken from those bands, and is only rough.", "Spin–orbit coupling, which is left out, may change this gap.", "Coordinates of k are in the reciprocal axes of the conventional cell.", "The remaining notes are on the crystal's structure and ground state.", "The magnetic orders were compared without spin–orbit coupling, which is strong on Re, and can change which is lowest.", "r²SCAN+rVV10 can choose the wrong magnetic order, or give one to a crystal that really has none."], "caution": "The crystal's structure or ground state is in some doubt; see the notes after the results.", "structure": {"cell": {"a": 12.274, "b": 6.754, "c": 8.474, "beta": 130.45}, "sites": [["Re", "4g", 0, 0.2046, 0], ["Br", "4i", 0.2191, 0, 0.186], ["Br", "4i", 0.3189, 0, 0.845], ["Br", "8j", 0.0221, 0.2373, 0.3079]], "relaxed_in": "r²SCAN+rVV10", "starting_structure": "a calculated one, made by putting other elements into a structure from the Materials Project or the Crystallography Open Database and relaxing it with the learned potential PET-OMat"}, "values": {"band_gap_eV": 1.67, "gap_type": "indirect", "valence_top_at": "zone-boundary point k = (0, 0, 0.5)", "conduction_bottom_at": "near k = (0.25, 0.5, 0.25)", "least_direct_gap_eV": 1.77, "least_direct_gap_at": "Γ", "band_gap_with_spin_orbit_eV": null}, "ground_state": {"method": "r²SCAN+rVV10", "program": "dft", "energy_above_hull_meV_per_atom": 14, "band_gap_eV": 1.07, "band_gap_with_spin_orbit_eV": 0.87, "magnetic_order": "antiferromagnetic"}, "notes_on_the_results": {"notes": ["HSE06 with spin–orbit coupling isn't set up here for magnets. The change that the coupling makes in r²SCAN+rVV10 would leave a gap of 1.47 eV, but what it does to this partly filled shell there needn't hold in HSE06.", "The remaining notes are on the crystal's structure and ground state.", "The crystal lies 14 meV per atom above another structure of this formula, one built by analogy with a form of ReCl₄, in space group P2/c."]}, "run_times": {"this_property": ["HSE06 single point with band energies (10 atoms, 3×3×3 k-mesh, bands at 7 k-points, spin-polarised): 54 s on 16 vCPUs (AMD EPYC)."]}}